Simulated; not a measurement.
{"formula": "Ho3GaS6", "space_group": "Cmc2_1", "property": "lattice thermal conductivity", "of": {"temperature_K": 300}, "method": {"name": "the phonons' Boltzmann equation with three-phonon, four-phonon and isotope scattering, and wave-like tunnelling between branches, on forces from r²SCAN", "program": "Our DFT code, phono3py 4.13 and FourPhonon 1.3, with our own scripts for the force constants", "known_error": "In our test of r²SCAN near 300 K on 44 crystals that are bonded in three dimensions, it lay typically 13% above single crystals' measured values and 50% above polycrystals', and one in ten was off by a factor of 2."}, "notes": ["The crystal is taken as perfectly ordered, and any mixing of its elements on one kind of site, as in a solid solution, would usually lower the conductivity, and greatly if their masses differ widely.", "The conductivity is a mean over directions, for the perfect lattice as it is at 0 K, whether or not that survives to this temperature.", "The force constants were fitted to the forces in 70 randomly displaced supercells, with Born charges found by perturbation theory in our DFT code with r²SCAN.", "The strongest bonds set the cubic forces' share, which says little of a loosely held atom.", "The carriers' medians are weighted by the heat that each mode carries, and that of the free path needn't be the product of the other two. These medians follow whichever modes still carry the heat, so more scattering can raise them.", "Branches are counted from the lowest at each wavevector.", "The phonons' mesh has 270 wavevectors, and a listed mode's share of the heat is that of all its equivalent wavevectors together. The modes nearest Γ also stand for the longer waves that the mesh misses, so their shares, and those of the lowest frequencies, depend on the mesh.", "Tunnelling between branches is in the conductivity, and is left out of the shares of the heat and of the medians.", "The 4f levels of Ho, which scatter phonons and hold heat in a real crystal, are left out.", "An element's sites are numbered in the order in which the structure lists them.", "Wavevectors q are in the reciprocal axes of the conventional cell.", "Our tests of these vibrations against measurement had no crystal with a partly filled 4f shell in the core.", "The remaining notes are on the crystal's structure and ground state.", "Ho is calculated as trivalent, with its 4f electrons held in the core, so their moment and levels are left out. Its PAW file is pslibrary's, regenerated with an added f projector that was set by agreement with VASP.", "The gap in r²SCAN is usually too narrow, but the 4f levels that are left out, above all Pr's and Tb's, can really lie inside a wide gap, and make the real one narrower still."], "structure": {"cell": {"a": 10.622, "b": 13.193, "c": 6.415}, "sites": [["Ho", "4a", 0, 0.0978, 0], ["Ho", "8b", 0.1848, 0.4006, 0.0896], ["Ga", "4a", 0, 0.299, 0.626], ["S", "4a", 0, 0.2826, 0.275], ["S", "4a", 0, 0.4595, 0.7714], ["S", "8b", 0.1627, 0.0307, 0.2936], ["S", "8b", 0.1656, 0.2325, 0.8054]], "relaxed_in": "r²SCAN", "starting_structure": "a calculated one from the Materials Project"}, "values": {"conductivity_W_per_m_K": 3.3, "conductivity_by_axis_W_per_m_K": {"a": 3.5, "b": 2.6, "c": 3.7}, "isotopically_pure_conductivity_W_per_m_K": 3.3, "conductivity_in_100_nm_grains_W_per_m_K": 1.9, "conductivity_by_axis_within_one_100_nm_grain_W_per_m_K": {"a": 2.0, "b": 1.6, "c": 2.1}, "frequency_below_which_heat_is_carried_in_100_nm_grains_cm-1": {"50%": 45, "90%": 116}, "percent_of_heat_by_the_lowest_three_branches_in_100_nm_grains": 70, "lattice_thermal_diffusivity_mm2_per_s": 1.9, "isochoric_heat_capacity_MJ_per_m3_K": 1.69, "heat_carriers": {"median_free_path_nm": 65, "median_speed_km_per_s": 2.3, "median_lifetime_ps": 26, "percent_of_heat_capacity_that_carries_half_the_heat": 0.5}, "frequency_below_which_heat_is_carried_cm-1": {"50%": 38, "90%": 86}, "percent_of_heat_by_frequency_cm-1": {"0 to 40": 57, "40 to 60": 25, "60 to 80": 7, "80 to 100": 4, "100 to 120": 2, "120 to 140": 1, "over 140": 4}, "percent_of_heat_by_branch": {"1": 20, "2": 32, "3": 30, "4": 3, "5": 2, "6": 1, "7 to 60": 13}, "modes_that_carry_the_most_heat": [{"branch": 3, "at": "q = (1/5, 0, 0)", "equivalent_wavevectors": 2, "frequency_cm-1": 32, "speed_km_per_s": 5.0, "lifetime_ps": 76, "percent_of_heat": 6.8}, {"branch": 3, "at": "q = (0, 0, 1/9)", "equivalent_wavevectors": 2, "frequency_cm-1": 29, "speed_km_per_s": 4.9, "lifetime_ps": 82, "percent_of_heat": 6.3}, {"branch": 2, "at": "q = (1/5, 0, 1/9)", "equivalent_wavevectors": 4, "frequency_cm-1": 25, "speed_km_per_s": 2.8, "lifetime_ps": 88, "percent_of_heat": 4.5}, {"branch": 3, "at": "q = (1/5, 0, 1/9)", "equivalent_wavevectors": 4, "frequency_cm-1": 40, "speed_km_per_s": 4.4, "lifetime_ps": 31, "percent_of_heat": 3.7}, {"branch": 2, "at": "q = (0, 1/3, 1/9)", "equivalent_wavevectors": 4, "frequency_cm-1": 28, "speed_km_per_s": 2.7, "lifetime_ps": 61, "percent_of_heat": 3.6}, {"branch": 2, "at": "q = (1/5, 1/3, 1/9)", "equivalent_wavevectors": 8, "frequency_cm-1": 32, "speed_km_per_s": 2.4, "lifetime_ps": 46, "percent_of_heat": 3.5}, {"branch": 2, "at": "q = (1/5, 1/3, 0)", "equivalent_wavevectors": 4, "frequency_cm-1": 29, "speed_km_per_s": 2.7, "lifetime_ps": 57, "percent_of_heat": 3.2}, {"branch": 3, "at": "q = (0, 1/3, 0)", "equivalent_wavevectors": 2, "frequency_cm-1": 38, "speed_km_per_s": 4.3, "lifetime_ps": 28, "percent_of_heat": 2.7}], "heat_capacity_weighted_anharmonic_linewidth_percent_of_frequency": 1.6, "cubic_forces_at_classical_thermal_displacements_percent_of_harmonic": 18, "four_phonon_percent_of_heat_carrying_phonons_scattering": 5, "tunnelling_percent_of_conductivity": 6}, "ground_state": {"method": "r²SCAN", "program": "our DFT code", "energy_above_hull_meV_per_atom": 0, "magnetic_order_without_4f_moments": "none"}, "notes_on_the_results": {"notes": ["The conductivity would be 5% higher without four-phonon scattering, and unchanged in the relaxation-time approximation.", "Our own correction for the longest sound waves, which phono3py's mesh samples poorly, gives 17% of the conductivity.", "The grains' walls are taken to scatter every phonon. The conductivity in grains includes 0.21 W/(m K) of tunnelling, which was calculated again with the walls' scattering added to the modes' widths. The values by axis within one grain include tunnelling.", "Tunnelling isn't calculated again for the mean values without four-phonon scattering and with one isotope of each element, but is held at 0.21 W/(m K).", "By the fitted force constants, the lowest optical mode at Γ is 69 cm⁻¹, with 91% of its kinetic energy on Ho (84% on Ho2); and the lowest mode of the waves that double the cell, at q = (1/2, 1/2, 0), is 43 cm⁻¹, moving the atoms mostly along c, with 78% of its kinetic energy on Ho (47% on Ho1 and 31% on Ho2) and 19% on S (13% on S3). A mode can be low because its atoms are heavy, so these shares needn't show which atom is held most loosely.", "A separate calculation of its harmonic spectrum, by frozen waves, found no imaginary mode at its own wavevectors."]}, "run_times": {"this_property": ["Drawing of randomly displaced supercells: 3 s on 4 vCPUs (AMD EPYC).", "Our DFT code, r²SCAN single point, 32 runs: from 11 s (60 atoms, 6 k-points) to 48 s (60 atoms, 18 k-points) on 16 vCPUs, summing to 12 min.", "Our DFT code, r²SCAN single point, 12 runs: from 3 s (100 atoms, 4 k-points) to 4 s (100 atoms, 9 k-points) on one H100 GPU, summing to 40 s.", "Our DFT code, r²SCAN single point, 30 runs: from 26 s (80 atoms, 3 k-points) to 3.1 min (100 atoms, 4 k-points) on 4 vCPUs, summing to 37 min.", "Our DFT code, r²SCAN DFPT permittivity and Born charges with their ground state (20 atoms, 48 k-points, 288-point k-mesh for the field's response in a reduced basis): 77 s on one H100 GPU.", "phono3py and FourPhonon, phonon Boltzmann transport with three-phonon scattering and randomly sampled four-phonon processes, after a fit of force constants to given forces (20 atoms, 270 three-phonon q-points): 6.4 min on 16 vCPUs (AMD EPYC).", "Together these used 7.4 vCPU-hours and 2.0 min of an H100."]}}